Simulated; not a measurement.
{"formula": "HfSn2", "space_group": "Fddd", "property": "electric field gradients and quadrupole couplings", "method": {"name": "r²SCAN", "program": "dft", "known_error": "In our tests on 74 crystals, 83 quadrupole couplings of various elements lay typically 10% from the measured ones, and within 25% four times in five, though small ones can be far off."}, "notes": ["The gradients are for atoms at rest. Vzz is the tensor's principal value of largest size. A coupling is the size of eQVzz/h, for the isotope's tabulated quadrupole moment Q (Stone, IAEA, INDC(NDS)-0833, 2021).", "Spin–orbit coupling is left out, which can move the gradients at and beside Hf and Sn. In our tests it moved some heavy elements' by next to nothing, and Bi's in Bi₂Se₃ by over half."], "caution": "Some of these results are doubtful; see the notes after them.", "values": {"sites": {"Hf": {"Vzz_1e21_V_per_m2": -5.93, "asymmetry": 0.29, "Vzz_axis": "along c", "isotope": "177Hf", "quadrupole_coupling_size_MHz": 483, "highest_NQR_line_MHz": 103}, "Sn": {"Vzz_1e21_V_per_m2": -15.9, "asymmetry": 0.58}}}, "structure": {"origin_choice": 2, "cell": {"a": 5.669, "b": 9.582, "c": 9.874}, "sites": [["Hf", "8a", 0.125, 0.125, 0.125], ["Sn", "16f", 0.125, 0.4554, 0.125]], "relaxed_in": "r²SCAN", "starting_structure": "a calculated one from the Alexandria database"}, "ground_state": {"method": "r²SCAN", "program": "dft", "energy_above_hull_meV_per_atom": 5, "magnetic_order": "none"}, "notes_on_the_results": {"notes": ["At Sn, a coarser mesh of k-points may change the gradient by up to a quarter, or by 0.04 × 10²¹ V/m² where it is small.", "The remaining notes are on the crystal's structure and ground state.", "The crystal lies 5 meV per atom above another structure of this formula, one from the Materials Project in space group P6_222."]}, "run_times": {"this_property": ["r²SCAN single point with electric field gradients (6 atoms, 2,880 k-points): 17 s on 16 vCPUs (AMD EPYC).", "r²SCAN single point with electric field gradients (6 atoms, 1,372 k-points): 27 s on 4 vCPUs (AMD EPYC).", "Together these used 6.3 vCPU-minutes."]}}